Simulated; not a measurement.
{"formula": "CaSiO3", "space_group": "P2_1/c", "property": "Bader charges", "method": {"name": "r²SCAN, with Bader's analysis of the density", "program": "our DFT code", "known_error": "In our tests on over 100 crystals, our DFT code's and VASP's mean charges of an element differed by 0.01 e in the median, and by about 0.3 e at most, in perchlorates, where our DFT code's match a calculation with all the electrons."}, "notes": ["Sites are numbered by element in the order of the structure's list, and are given only where an element's atoms differ by 0.05 e or more.", "A Bader charge is not an oxidation state: in a salt it's usually smaller, and in an alloy it also counts how the atoms share the space.", "Our own script averages the atoms' charges, and gives any maximum of the density on a bond between two like atoms of a non-metal or metalloid to those atoms.", "The remaining notes are on the crystal's structure and ground state.", "A crystal with this formula and space group has been made, but this one began from another, predicted structure, and needn't have the same arrangement of atoms.", "The gap in r²SCAN is typically 20 to 30% too narrow, by our tests."], "caution": "The crystal's structure or ground state is in some doubt; see the notes after the results.", "values": {"mean_charges_e": {"Ca": 1.64, "Si": 3.31, "O": -1.65}, "charges_of_unlike_sites_e": {"O1": -1.63, "O2": -1.63, "O3": -1.7, "O4": -1.7, "O5": -1.62, "O6": -1.62}, "mean_basin_volumes_Å3": {"Ca": 12.0, "Si": 2.8, "O": 15.5}}, "structure": {"cell": {"a": 7.144, "b": 5.92, "c": 12.83, "beta": 115.28}, "sites": [["Ca", "4e", 0.2153, 0.1063, 0.1257], ["Ca", "4e", 0.2573, 0.5756, 0.35], ["Si", "4e", 0.1501, 0.0896, 0.4071], ["Si", "4e", 0.4451, 0.6539, 0.1241], ["O", "4e", 0.0095, 0.6263, 0.8502], ["O", "4e", 0.0448, 0.1694, 0.9044], ["O", "4e", 0.3028, 0.1096, 0.3382], ["O", "4e", 0.3142, 0.0607, 0.5448], ["O", "4e", 0.3888, 0.6207, 0.5484], ["O", "4e", 0.4282, 0.6721, 0.2433]], "relaxed_in": "r²SCAN", "starting_structure": "a calculated one from the Alexandria database"}, "ground_state": {"method": "r²SCAN", "program": "our DFT code", "energy_above_hull_meV_per_atom": 30, "magnetic_order": "none"}, "notes_on_the_results": {"notes": ["The remaining notes are on the crystal's structure and ground state.", "The crystal lies 30 meV per atom above another structure of this formula, a measured one (COD 9005777) in space group P-1."]}, "run_times": {"this_property": ["Our DFT code, r²SCAN single point with Bader charges (40 atoms, 90 k-points): 25 s on 16 vCPUs (AMD EPYC)."]}}